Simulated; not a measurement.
{"formula": "InSe", "space_group": "I4/mcm", "property": "spin–orbit splittings at the band edges", "method": {"name": "r²SCAN with spin–orbit coupling", "program": "dft", "known_error": "In our tests on 11 semiconductors with no atom heavier than tellurium, r²SCAN's split-off energies were typically 5% under the measured ones (in Carrier and Wei, arXiv:cond-mat/0403409), while its gaps are usually too narrow, and its spin splittings have had only one test against measurement (Sakano et al., arXiv:1205.3005)."}, "notes": ["The bands, and so the gap, were made self-consistent with spin–orbit coupling, with no atom moved.", "The crystal has an inversion, which with time reversal keeps every level twofold, so no band's spins are split.", "Coordinates of k are in the reciprocal axes of the conventional cell."], "caution": "The crystal's structure or ground state is in some doubt; see the notes after the results.", "values": {"r²SCAN_gap_without_the_coupling_eV": 0.1, "r²SCAN_gap_with_the_coupling_eV": 0.08, "valence_top_at": "zone-boundary point k = (1, 0, 0)", "conduction_bottom_at": "zone-boundary point k = (1, 0, 0)", "valence_spin_splitting_meV": 0, "valence_spin_splitting_coefficient_α_eV_Å": 0, "conduction_spin_splitting_meV": 0, "conduction_spin_splitting_coefficient_α_eV_Å": 0}, "measured": ["Measured on InSe (layered bulk crystal, polytype not specified, R3m): band gap 1.35 eV (optical transmission).", "Measured on InSe (phase not stated): band gap 1.2 eV (approximate)."], "structure": {"cell": {"a": 8.034, "c": 6.779}, "sites": [["In", "4a", 0, 0, 0.25], ["In", "4b", 0, 0.5, 0.25], ["Se", "8h", 0.1754, 0.6754, 0]], "relaxed_in": "r²SCAN+rVV10", "starting_structure": "a calculated one from the Alexandria database"}, "ground_state": {"method": "r²SCAN+rVV10", "program": "dft", "energy_above_hull_meV_per_atom": 98, "magnetic_order": "none"}, "notes_on_the_results": {"notes": ["Without the coupling, neither edge is a threefold level that lies clear of the other bands, so no split-off energy is given.", "The remaining notes are on the crystal's structure and ground state.", "The crystal lies 98 meV per atom above another structure of this formula, one from the Materials Project in space group R3m.", "In r²SCAN+rVV10, a gap as narrow as this crystal's is often half the real one, or less."]}, "run_times": {"this_property": ["r²SCAN single point, 3 runs (8 atoms): from 8 s (45 k-points) to 19 s (360 k-points) on 4 vCPUs (Intel Xeon), summing to 41 s.", "r²SCAN single point with band energies, 2 runs (8 atoms, 192 k-points): 19 s (bands at 3 k-points) and 45 s (bands at 106 k-points) on 4 vCPUs (Intel Xeon).", "r²SCAN+SOC single point with band energies (8 atoms, 5×5×5 k-mesh, with a search for the band edges over many further k-points): 20 s on 16 vCPUs (Intel Xeon).", "Together these used 12 vCPU-minutes."]}}